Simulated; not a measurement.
{"formula": "LiYbW2O8", "space_group": "P2/c", "property": "band gap", "method": {"name": "HSE06, without phonons or spin–orbit coupling", "program": "dft", "known_error": "We have no test on such magnets, and in our tests on 44 magnetic insulators of 3d metals HSE06 missed the measured gap by 0.7 eV on average."}, "notes": ["Spin–orbit coupling, which is left out, splits a partly filled f shell, and may change this gap markedly.", "Coordinates of k are in the reciprocal axes of the conventional cell.", "The remaining notes are on the crystal's structure and ground state.", "r²SCAN binds trivalent Yb too weakly, by about 0.6 eV for each Yb atom beyond its usual error, and divalent YbCl₂ by 0.4, in our tests against measurement. It also puts Yb's filled 4f levels too high, which narrows the gap of a compound of divalent Yb or closes it.", "r²SCAN can choose the wrong magnetic order, or give one to a crystal that really has none."], "caution": "The crystal's structure or ground state is in some doubt; see the notes after the results.", "structure": {"cell": {"a": 4.964, "b": 5.864, "c": 10.839, "beta": 114.73}, "sites": [["Li", "2e", 0, 0.2306, 0.25], ["Yb", "2f", 0.5, 0.8161, 0.25], ["W", "4g", 0.2654, 0.32, 0.0159], ["O", "4g", 0.1552, 0.3936, 0.5976], ["O", "4g", 0.2267, 0.1262, 0.1336], ["O", "4g", 0.2821, 0.1356, 0.8876], ["O", "4g", 0.3466, 0.4071, 0.3881]], "relaxed_in": "r²SCAN", "starting_structure": "a calculated one from the Materials Project"}, "values": {"band_gap_eV": 4.64, "gap_type": "direct", "valence_top_at": "zone-boundary point k = (0.5, 0, 0)", "conduction_bottom_at": "zone-boundary point k = (0.5, 0, 0)", "least_direct_gap_eV": 4.64, "band_gap_with_spin_orbit_eV": null}, "ground_state": {"method": "r²SCAN", "program": "dft", "energy_above_hull_meV_per_atom": 0, "band_gap_eV": 1.02, "band_gap_with_spin_orbit_eV": 0.84, "magnetic_order": "antiferromagnetic", "kind_of_order_is_decided_in_this_method": false}, "notes_on_the_results": {"notes": ["HSE06 with spin–orbit coupling isn't set up here for magnets. The change that the coupling makes in r²SCAN would leave a gap of 4.46 eV, but what it does to this partly filled shell there needn't hold in HSE06.", "The remaining notes are on the crystal's structure and ground state.", "The crystal's relaxation moved far from the starting structure.", "The magnetic order is undecided, since the lowest states are too close to rank with confidence.", "A distortion to a lower symmetry strains the crystal by up to 0.6% and shifts atoms by up to 0.03 Å, which is averaged out in the structure that is given."]}, "run_times": {"this_property": ["HSE06 single point with band energies (24 atoms, 30 k-points, bands at 6 k-points, spin-polarised): 22 min on 16 vCPUs (AMD EPYC)."]}}